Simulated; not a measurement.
{"formula": "CoAgAl2", "space_group": "P4/mmm", "property": "relaxed structure and formation energy", "method": {"name": "r²SCAN", "program": "dft", "known_error": "On magnetic metals in our tests, it missed measured formation enthalpies by 0.08 eV per atom and volumes by 2% on average. Its competing phases and elements may have used any of our builds. Put on one zero, their energies agreed within 0.13 meV per atom in nine of ten, but about one magnetic run in fifty ended in another state."}, "notes": ["A learned potential took the relaxation's first steps, and DFT finished it. No distortion of lower symmetry was looked for, except any that an order of spins or orbitals brings, so the crystal may be unstable against one.", "The hull is built from a list of measured and predicted phases of these elements, in the same method. Most of those were relaxed by a learned potential and then loosely by DFT, which in a few left the potential's cell as it was.", "In our tests the cohesive energies of 22 transition metals missed by 0.4 eV per atom on average, and a compound carries its elements' errors in proportion.", "The states at the Fermi level are averaged over about 0.1 eV.", "The formation energy is relative to ferromagnetic fcc Co (lower in r²SCAN than its usual form), fcc Ag and fcc Al.", "Our list of phases has no other structure of this formula, so none was compared.", "r²SCAN puts the magnetic metals Cr, Fe and Co too low in energy beside many of their compounds, so one that has been made can seem unstable, most of all where that element is among its competing phases. In our tests, the formation energies of CoSb, Co₂P, Zr₂Co, HfCo₂, FeGe, FeSi and Cr₃Si lay about 0.1 to 0.2 eV per atom above measured ones, but those of Pt's alloys with Cr or Fe (CrPt₃, FePt, FePt₃ and Fe₃Pt) lay about as far below.", "r²SCAN can give a metal moments that are too large, or that the real one lacks, and can choose the wrong order."], "caution": "Some of these results are doubtful; see the notes after them.", "values": {"formation_energy_eV_per_atom": -0.289, "energy_above_hull_meV_per_atom": 43, "cohesive_energy_eV_per_atom": 3.98, "band_gap_eV": 0.0, "states_at_fermi_level_per_eV_per_atom": 0.22, "unenhanced_sommerfeld_coefficient_mJ_per_K2_per_mol_of_atoms": 0.51, "density_g_per_cm3": 6.65, "volume_Å3_per_atom": 13.78, "magnetic_order": "antiferromagnetic", "kind_of_order_is_decided_in_this_method": false, "net_moment_μB_per_formula_unit": 0.0, "dimensions_of_bonding": 3, "is_polar": false, "nearest_neighbours_Å": {"Co–Al": 2.46, "Ag–Al": 2.82}, "neighbours": {"Co": "8 Al at 2.46 Å [cube]", "Ag": "8 Al at 2.82 Å and 4 Ag at 2.89 Å", "Al": "4 Co at 2.46 Å, 5 Al (1 at 2.74 and 4 at 2.89 Å) and 4 Ag at 2.82 Å"}, "shortest_distances_of_other_pairs_Å": {"Co–Co": 2.89, "Co–Ag": 3.31}, "lowest_mixture_of_other_formulas": [{"formula": "Co2Al5", "space_group": "P6_3/mmc", "share_of_atoms": 0.438, "formation_energy_eV_per_atom": -0.408, "structure_is_from": "the Materials Project"}, {"formula": "Ag4Al", "space_group": "P2_13", "share_of_atoms": 0.312, "formation_energy_eV_per_atom": -0.062, "structure_is_by_analogy": true}, {"formula": "CoAl", "space_group": "Pm-3m", "share_of_atoms": 0.25, "formation_energy_eV_per_atom": -0.537, "structure_is_from": "the Materials Project"}], "energy_above_that_mixture_meV_per_atom": 43}, "structure": {"cell": {"a": 2.887, "c": 6.616}, "sites": [["Co", "1a", 0, 0, 0], ["Ag", "1b", 0, 0, 0.5], ["Al", "2h", 0.5, 0.5, 0.2068]], "relaxed_in": "r²SCAN", "before_relaxation": {"source": "a calculated one from the Alexandria database", "space_group": "P4/mmm", "cell": {"a": 2.881, "c": 6.816}, "sites": [["Co", "1a", 0, 0, 0], ["Ag", "1b", 0, 0, 0.5], ["Al", "2h", 0.5, 0.5, 0.2058]]}}, "notes_on_the_results": {"notes": ["The magnetic order is undecided, since the lowest states are too close to rank with confidence."]}, "run_times": {"relaxation_and_ground_state": ["The learned potential PET-OMat, first guess at the structure, which DFT may not use (4 atoms): 12 s on 4 vCPUs (Intel Xeon).", "r²SCAN single point, 10 runs: from 6 s (4 atoms, 768 k-points, light settings) to 23 s (16 atoms, 196 k-points, spin-polarised, light settings) on 4 vCPUs (AMD EPYC), summing to 2.0 min.", "r²SCAN single point, 4 runs (spin-polarised): from 11 s (8 atoms, 720 k-points) to 15 s (16 atoms, 256 k-points, light settings) on 16 vCPUs (AMD EPYC), summing to 51 s.", "r²SCAN relaxation (4 atoms, 648 k-points, spin-polarised, 5 steps): 15 s on 4 vCPUs (AMD EPYC).", "r²SCAN relaxation, 4 runs (spin-polarised): from 9 s (8 atoms, 360 k-points, 6 steps) to 29 s (8 atoms, 1,944 k-points, 5 steps) on 16 vCPUs (AMD EPYC), summing to 71 s.", "r²SCAN single point, 2 runs (8 atoms, spin-polarised, light settings): 16 s (384 k-points) and 21 s (400 k-points) on 4 vCPUs (AMD EPYC).", "r²SCAN single point with band energies (8 atoms, 1,944 k-points, bands at 213 k-points, spin-polarised): 19 s on 16 vCPUs (AMD EPYC).", "Together these used 50 vCPU-minutes."]}}